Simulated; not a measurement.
{"formula": "Pd5Cu2In", "space_group": "I4/mmm", "property": "plasma frequency and Fermi velocity", "method": {"name": "r²SCAN", "program": "The DFT code and BoltzTraP2 26.3.1", "known_error": "In our tests on 28 metals, its plasma frequencies missed the measured ones by 13% in the median and were mostly too high, most of all in the magnets Fe and FeSn, at 1.7 and 2.6 times the measured."}, "notes": ["BoltzTraP2 interpolated the bands from 1063 irreducible k-points. The sums over the Fermi surface are at 300 K, without spin–orbit coupling. The plasma frequency is Drude's, unscreened. All electrons are taken to have one mean free path λ, which isn't calculated. Correlations that make electrons heavier are left out."], "structure": {"cell": {"a": 5.732, "c": 7.159}, "sites": [["Pd", "2a", 0, 0, 0], ["Pd", "8f", 0.25, 0.25, 0.25], ["Cu", "4c", 0, 0.5, 0], ["In", "2b", 0, 0, 0.5]], "relaxed_in": "r²SCAN", "starting_structure": "a calculated one from the Alexandria database"}, "values": {"plasma_frequency_eV": 4.52, "rms_fermi_velocity_1e5_m_per_s": 4.48, "resistivity_times_mean_free_path_1e-16_ohm_m2": 12.0, "lowest_plasma_frequency_eV": 4.39, "highest_plasma_frequency_eV": 4.78, "resistivity_times_mean_free_path_along_best_axis_1e-16_ohm_m2": 12.0, "resistivity_times_mean_free_path_along_worst_axis_1e-16_ohm_m2": 12.0}, "ground_state": {"method": "r²SCAN", "program": "dft", "energy_above_hull_meV_per_atom": 59, "magnetic_order": "none"}, "notes_on_the_results": {"notes": ["The plasma frequency is 4.39 eV in the ab plane and 4.78 along c, with a root mean square of 4.52. On their own k-mesh, these sums have 0.57 states per eV and atom at the Fermi level."]}, "run_times": {"this_property": ["r²SCAN single point with band energies, 2 runs (8 atoms, 384 k-points): 15 s (bands at 75 k-points) and 22 s (bands at 163 k-points) on 4 vCPUs (AMD EPYC).", "r²SCAN single point with band energies, 5 runs (8 atoms, 384 k-points): from 9 s (bands at 320 k-points) to 27 s (bands at 1,063 k-points) on 16 vCPUs, summing to 78 s.", "BoltzTraP2, band interpolation and Boltzmann transport, 4 runs (8 atoms, 8 bands): from 11 s (163 irreducible k-points) to 17 s (1,063 irreducible k-points) on 4 vCPUs (AMD EPYC), summing to 53 s.", "Together these used 27 vCPU-minutes."]}}